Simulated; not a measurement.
{"formula": "CsKTcF6", "space_group": "P-31c", "property": "effective masses", "method": {"name": "r²SCAN without spin–orbit coupling or phonons, as the bare bands' conductivity masses, averaged over each edge's carriers at 300 K", "program": "The DFT code and BoltzTraP2 26.3.1"}, "notes": ["A carrier's mass is the harmonic mean over directions.", "The distance to the next band is the least at one k-point, among the states within 0.1 eV of the edge.", "A density-of-states mass is that of one band with both spins which would hold as many carriers.", "The moments are held in their order, which a real crystal may have lost at 300 K. Another order, even of nearly the same energy, can halve or double a heavy mass.", "Values are capped at 50 mₑ. A heavier mass is only rough, and the interpolation's noise can make it far too light.", "The remaining notes are on the crystal's structure and ground state.", "r²SCAN can choose the wrong magnetic order, or give one to a crystal that really has none."], "caution": "Some of these results are doubtful; see the notes after them.", "values": {"electron_mass_mₑ": "over 50", "electron_masses_by_direction_mₑ": {"in the ab plane": "over 50", "along c": "over 50"}, "electron_density_of_states_mass_mₑ": 28, "effective_density_of_conduction_states_at_300_K_per_cm3": 3.6e+21, "conduction_bottom_at": "Γ", "distance_to_the_next_conduction_band_of_its_spin_eV": 0.0, "distance_to_the_conduction_bottom_of_the_other_spin_eV": 1.38, "hole_mass_mₑ": "over 50", "hole_masses_by_direction_mₑ": {"in the ab plane": "over 50", "along c": "over 50"}, "hole_density_of_states_mass_mₑ": 32, "effective_density_of_valence_states_at_300_K_per_cm3": 4.5e+21, "valence_top_at": "Γ", "distance_to_the_next_valence_band_of_its_spin_eV": 0.0, "distance_to_the_valence_top_of_the_other_spin_eV": 2.74}, "structure": {"cell": {"a": 6.364, "c": 11.454}, "sites": [["Cs", "2b", 0, 0, 0], ["K", "2c", "1/3", "2/3", 0.25], ["Tc", "2d", "2/3", "1/3", 0.25], ["F", "12i", 0.0792, 0.4168, 0.6539]], "relaxed_in": "r²SCAN", "starting_structure": "a calculated one from the Alexandria database"}, "ground_state": {"method": "r²SCAN", "program": "dft", "energy_above_hull_meV_per_atom": 42, "magnetic_order": "ferromagnetic", "kind_of_order_is_decided_in_this_method": false}, "notes_on_the_results": {"notes": ["Electrons, whose edge lies at Γ: 220 mₑ in the ab plane and 170 along c, with a harmonic mean of 200. Their density-of-states mass, that of one band with both spins which would hold as many carriers as all their valleys do, is 27.5 mₑ. At the edge's own wavevector, the next band of its spin lies 0.02 eV higher. Among the states within 0.1 eV of the edge, that vertical distance falls to zero. The other spin's edge lies about 1.38 eV higher.", "Holes, whose edge lies at Γ: 130 mₑ in the ab plane and 90 along c, with a harmonic mean of 110. Their density-of-states mass, that of one band with both spins which would hold as many carriers as all their valleys do, is 31.7 mₑ. Two bands of one spin meet at the edge, to within 5 meV. The other spin's edge lies about 2.74 eV lower.", "The interpolation failed our checks on a uniform k-mesh of 196 points, so these masses are from one of 1,183, with any finer points near the band edges.", "A check of the slopes at some points suggests that the interpolation makes the holes about 9% too heavy.", "The remaining notes are on the crystal's structure and ground state.", "The magnetic order is undecided, since the lowest states are too close to rank with confidence.", "Without a U, the gap in r²SCAN of a compound with moments on an open d shell can be several times too narrow."], "on_the_method": {"known_error": "We have no test on magnets or on bands as narrow as its electrons' and holes', whose masses depend strongly on the functional, and whose real carriers often hop as small polarons."}}, "run_times": {"this_property": ["r²SCAN single point with band energies, 13 runs (18 atoms, 144 k-points, spin-polarised): from 8 s (bands at 27 k-points) to 61 s (bands at 320 k-points) on 16 vCPUs, summing to 7.5 min.", "BoltzTraP2, band interpolation and Boltzmann transport, 3 runs (18 atoms, 12 bands): from 5 s (31 irreducible k-points) to 15 s (523 irreducible k-points) on 4 vCPUs (AMD EPYC), summing to 26 s.", "Together these used 2.0 vCPU-hours."]}}